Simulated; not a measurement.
{"formula": "Mg16Al12P", "space_group": "R3m", "property": "electric field gradients and quadrupole couplings", "method": {"name": "r²SCAN", "program": "dft", "known_error": "In our tests on 74 crystals, 83 quadrupole couplings of various elements lay typically 10% from the measured ones, and within 25% four times in five, though small ones can be far off."}, "notes": ["The gradients are for atoms at rest. Vzz is the tensor's principal value of largest size. A coupling is the size of eQVzz/h, for the isotope's tabulated quadrupole moment Q (Stone, IAEA, INDC(NDS)-0833, 2021). A site's number counts its element's sites in the structure's order."], "caution": "Some of these results are doubtful; see the notes after them.", "structure": {"cell": {"a": 14.654, "c": 9.124}, "sites": [["Mg", "3a", 0, 0, 0], ["Mg", "9b", 0.0951, 0.9049, 0.4885], ["Mg", "9b", 0.1165, 0.8835, 0.8878], ["Mg", "9b", 0.1982, 0.8018, 0.1203], ["Mg", "18c", 0.0417, 0.3601, 0.3657], ["Al", "9b", 0.2073, 0.7927, 0.6103], ["Al", "9b", 0.2703, 0.7297, 0.3756], ["Al", "18c", 0.1489, 0.4821, 0.8529], ["P", "3a", 0, 0, 0.2854]], "relaxed_in": "r²SCAN", "starting_structure": "a calculated one from the Materials Project"}, "values": {"sites": {"Mg1": {"Vzz_1e21_V_per_m2": -0.91, "asymmetry": 0.0, "isotope": "25Mg", "quadrupole_coupling_size_MHz": 4.37, "highest_NQR_line_MHz": 1.31}, "Mg2": {"Vzz_1e21_V_per_m2": 0.75, "asymmetry": 0.05, "isotope": "25Mg", "quadrupole_coupling_size_MHz": 3.59, "highest_NQR_line_MHz": 1.08}, "Mg3": {"Vzz_1e21_V_per_m2": null}, "Mg4": {"Vzz_1e21_V_per_m2": 0.72, "asymmetry": 0.01, "isotope": "25Mg", "quadrupole_coupling_size_MHz": 3.44, "highest_NQR_line_MHz": 1.03}, "Mg5": {"Vzz_1e21_V_per_m2": -0.45, "asymmetry": 0.83, "isotope": "25Mg", "quadrupole_coupling_size_MHz": 2.18, "highest_NQR_line_MHz": 0.593}, "Al1": {"Vzz_1e21_V_per_m2": -0.19, "asymmetry": 0.84, "Vzz_axis": "at 41° to its shortest bond (to Al)", "isotope": "27Al", "quadrupole_coupling_size_MHz": 0.675, "highest_NQR_line_MHz": 0.183}, "Al2": {"Vzz_1e21_V_per_m2": -0.61, "asymmetry": 0.48, "Vzz_axis": "at 24° to its shortest bond (to Al)", "isotope": "27Al", "quadrupole_coupling_size_MHz": 2.17, "highest_NQR_line_MHz": 0.626}, "Al3": {"Vzz_1e21_V_per_m2": 1.09, "asymmetry": 0.42, "Vzz_axis": "along its bonds to Mg and P", "isotope": "27Al", "quadrupole_coupling_size_MHz": 3.85, "highest_NQR_line_MHz": 1.12}, "P": {"Vzz_1e21_V_per_m2": -6.52, "asymmetry": 0.0}}}, "ground_state": {"method": "r²SCAN", "program": "dft", "energy_above_hull_meV_per_atom": 83, "magnetic_order": "none"}, "notes_on_the_results": {"notes": ["In 10²¹ V/m², Vzz comes out as +0.06 (asymmetry 0.97) at Mg3. That isn't given as a value, since it changes much with the k-points.", "At Al1, a coarser mesh of k-points changes the gradient by 15%.", "At Al2, a coarser mesh of k-points changes the gradient by 8%.", "By Löwdin's projections, Al1's p orbital along the axis of Vzz holds 0.87 electrons, and the two across it 1.08 each on average; Al2's p orbital along the axis of Vzz holds 1.04 electrons, and the two across it 1.02 each on average; Al3's p orbital along the axis of Vzz holds 0.91 electrons, and the two across it 1.00 each on average. These counts move charge from anions to cations, so they compare only between sites with like neighbours, and to about 0.03 electron. In our tests such counts followed large changes of a gradient, but not always those of about 10%.", "At Mg1, Mg2, Mg4, Mg5 and P, a coarser mesh of k-points may change the gradient by up to a quarter, or by 0.04 × 10²¹ V/m² where it is small.", "Where the asymmetry is near 1, Vzz's sign and axis say little."]}, "run_times": {"this_property": ["r²SCAN single point with electric field gradients, 2 runs (29 atoms): 21 s (5×5×5 k-mesh) and 24 s (6×6×6 k-mesh) on 16 vCPUs.", "r²SCAN single point (29 atoms, 6×6×6 k-mesh): 45 s on 16 vCPUs (Intel Xeon).", "Together these used 24 vCPU-minutes."]}}